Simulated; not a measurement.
{"formula": "Rb2KVI6", "space_group": "R-3", "property": "orbital make-up of the electronic states", "method": {"name": "r²SCAN+U+rVV10 (U = 1 eV on V), with Löwdin's projections of the states", "program": "our DFT code", "known_error": "In our tests on eleven compounds of Cr to Ni, VASP's U, which acts on other orbitals than our DFT code's, gave the d states 1 to 9 points more of the valence edge, in one made the lowest empty state another band's, and moved the d states' centre up by up to 0.4 eV and the anion's p down by up to 0.6 in the five where those were compared, while another choice of orbitals often changes a share by 10 to 60% of itself."}, "notes": ["Our DFT code projects the states on free atoms' orbitals, made orthogonal by Löwdin's method, and our own script averages over energy, so counts and shares are approximate.", "A shell's centre is the mean energy of the middle 80% of its filled states, over all its element's atoms, and its marks are the means around their 10% and 90% points. Its count includes its share of the bonds, so a formally empty shell has one too.", "Energies are from the valence-band top, and states are counted down to −17 eV. A shell may have gaps between its marks, so its centre is a mean and needn't be a level. Weight in a distant band can pull a mark far out, and the centre too.", "The U lowers the filled states of the shell that it acts on and raises the empty ones, so these figures depend on its size.", "The shares of the highest filled and the lowest empty state are means over any states that are degenerate with them. Those within 0.3 eV can differ, since a flatter band nearby can outweigh that state.", "The rest of the states lies in shells that aren't named, such as most elements' outer s, or in no orbital, as between the atoms. Most metals' empty p shells aren't projected on, so their neighbours' counts and shares take in part of that weight.", "These states are calculated without spin–orbit coupling, which would split I 5p and Rb 4p.", "The remaining notes are on the crystal's structure and ground state.", "In our tests on five chlorides and bromides, the gap in r²SCAN with a U was up to 1.5 eV too narrow.", "With spin–orbit coupling a gap in r²SCAN+U+rVV10 is usually too narrow, so it needn't be nearer the real one than the gap without.", "r²SCAN+U+rVV10 can choose the wrong magnetic order, or give one to a crystal that really has none."], "caution": "The crystal's structure or ground state is in some doubt; see the notes after the results.", "structure": {"cell": {"a": 8.726, "c": 19.224}, "sites": [["Rb", "6c", 0, 0, 0.2556], ["K", "3a", 0, 0, 0], ["V", "3b", 0, 0, 0.5], ["I", "18f", 0.0452, 0.4385, 0.2489]], "relaxed_in": "r²SCAN+U+rVV10 (U = 1 eV on V)", "starting_structure": "a calculated one from the Alexandria database"}, "values": {"filled_shells": {"Rb 4p": {"electrons_per_atom": 6.0, "centre_eV": -10.0, "lower_mark_eV": -10.0, "upper_mark_eV": -10.0}, "K 3p": {"electrons_per_atom": 6.0, "centre_eV": -12.93, "lower_mark_eV": -13.0, "upper_mark_eV": -12.7}, "V 3d": {"electrons_per_atom": 3.5, "centre_eV": -1.58, "lower_mark_eV": -2.6, "upper_mark_eV": -0.3}, "I 5p": {"electrons_per_atom": 5.5, "centre_eV": -1.23, "lower_mark_eV": -2.5, "upper_mark_eV": -0.2}}, "shares_within_0.3_eV_of_the_valence_band_top_percent": {"I 5p": 94, "V 3d": 4, "the rest": 1}, "shares_within_0.3_eV_of_the_conduction_band_bottom_percent": {"V 3d": 85, "I 5p": 13, "the rest": 2}, "shares_of_the_highest_filled_state_percent": {"I 5p": 99, "the rest": 1}, "shares_of_the_lowest_empty_state_percent": {"V 3d": 87, "I 5p": 11, "the rest": 2}, "other_spins_edge_below_the_valence_band_top_eV": 0.04, "other_spins_edge_above_the_conduction_band_bottom_eV": 1.26, "top_and_bottom_have_opposite_spins": false}, "ground_state": {"method": "r²SCAN+U+rVV10", "program": "our DFT code", "energy_above_hull_meV_per_atom": 42, "magnetic_order": "ferromagnetic", "kind_of_order_is_decided_in_this_method": false}, "notes_on_the_results": {"notes": ["The highest energy at which Rb 4p holds most of the states is −9.91 eV, and the next band begins 6.30 eV above that. The highest energy at which K 3p holds most of the states is −12.91 eV, and the next band begins 0.90 eV above that.", "The remaining notes are on the crystal's structure and ground state.", "The magnetic order is undecided, since the lowest states are too close to rank with confidence. The spins lie 8.2 Å or more apart and hardly couple, so they would be paramagnetic at all but the lowest temperatures.", "The gap depends on the order: in r²SCAN+U+rVV10 and on the same k-points, another state, with opposed spins and no net moment, has a gap that is 0.05 eV wider.", "The electrons with a U may settle in several states, and this is the lowest that a search found in this cell."]}, "run_times": {"this_property": ["Our DFT code, r²SCAN+U+rVV10 single point with density of states (10 atoms, 4×4×4 k-mesh, 8×8×8 k-mesh for the density of states, spin-polarised): 74 s on 16 vCPUs (Intel Xeon)."]}}